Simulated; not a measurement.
{"formula": "Hf2CTe", "space_group": "P6_3/mmc", "property": "relaxed structure and formation energy", "method": {"name": "r²SCAN", "program": "dft", "known_error": "On compounds other than oxides and halides in our tests, it missed measured formation enthalpies by 0.06 eV per atom and volumes by 1.6% on average. Its competing phases and elements may have used any of our builds. Put on one zero, their energies agreed within 0.13 meV per atom in nine of ten, but about one magnetic run in fifty ended in another state."}, "notes": ["A learned potential took the relaxation's first steps, and DFT finished it. No distortion of lower symmetry was looked for, except any that an order of spins or orbitals brings, so the crystal may be unstable against one.", "The values with spin–orbit coupling rest on a further run, with no atom moved. All the others leave it out.", "The hull is built from a list of measured and predicted phases of these elements, in the same method. Most of those were relaxed by a learned potential and then loosely by DFT, which in a few left the potential's cell as it was.", "In our tests the cohesive energies of 22 transition metals missed by 0.4 eV per atom on average, and a compound carries its elements' errors in proportion.", "The states at the Fermi level are averaged over about 0.1 eV.", "Our list of phases has no other structure of this formula, so none was compared."], "values": {"formation_energy_eV_per_atom": -0.941, "energy_above_hull_meV_per_atom": 23, "cohesive_energy_eV_per_atom": 6.59, "band_gap_eV": 0.0, "states_at_fermi_level_per_eV_per_atom": 0.18, "unenhanced_sommerfeld_coefficient_mJ_per_K2_per_mol_of_atoms": 0.42, "density_g_per_cm3": 11.74, "volume_Å3_per_atom": 17.56, "magnetic_order": "none", "formation_energy_with_spin_orbit_eV_per_atom": -0.935, "band_gap_with_spin_orbit_eV": 0.0, "states_at_fermi_level_with_spin_orbit_per_eV_per_atom": 0.18, "dimensions_of_bonding": 3, "is_polar": false, "nearest_neighbours_Å": {"Hf–C": 2.33, "Hf–Te": 2.94}, "neighbours": {"Hf": "3 C at 2.33 Å, 3 Te at 2.94 Å and 9 Hf (3 at 3.06 and 6 at 3.52 Å) [HfC₃Te₃ octahedron, angles 73 to 98°]", "C": "6 Hf at 2.33 Å", "Te": "6 Hf at 2.94 Å"}, "lowest_mixture_of_other_formulas": [{"formula": "Hf6C5", "space_group": "C2/m", "share_of_atoms": 0.55, "formation_energy_eV_per_atom": -1.04, "structure_is_from": "Alexandria"}, {"formula": "HfTe2", "space_group": "P-3m1", "share_of_atoms": 0.263, "formation_energy_eV_per_atom": -0.994, "structure_is_from": "the Materials Project"}, {"formula": "Hf3Te2", "space_group": "I4/mmm", "share_of_atoms": 0.188, "formation_energy_eV_per_atom": -0.698, "structure_is_from": "the Materials Project"}], "energy_above_that_mixture_meV_per_atom": 23}, "structure": {"cell": {"a": 3.52, "c": 13.094}, "sites": [["Hf", "4f", "1/3", "2/3", 0.5875], ["C", "2a", 0, 0, 0], ["Te", "2c", "1/3", "2/3", 0.25]], "relaxed_in": "r²SCAN", "before_relaxation": {"source": "a calculated one from the Open Quantum Materials Database", "space_group": "P6_3/mmc", "cell": {"a": 3.515, "c": 13.174}, "sites": [["Hf", "4f", "1/3", "2/3", 0.5875], ["C", "2a", 0, 0, 0], ["Te", "2c", "1/3", "2/3", 0.25]]}}, "notes_on_the_results": {"notes": ["Through its 3 C and 3 Te, Hf shares a face with 1 Hf, edges with 9 Hf, and corners with 9 Hf (Hf–C/Te–Hf 140 to 180°).", "The formation energy is relative to hcp Hf, graphite and trigonal Te.", "The relaxed crystal is itself among the listed phases, one built by analogy with a form of Hf₂CS.", "No lower state came from starting with parallel spins.", "Its electrons could fill whole bands, but these overlap the next by at least 1.02 eV."]}, "run_times": {"relaxation_and_ground_state": ["The learned potential PET-MAD, first guess at the structure, which DFT may not use (8 atoms): 14 s on 4 vCPUs (AMD EPYC).", "r²SCAN single point, 5 runs (8 atoms): from 11 s (98 k-points, spin-polarised) to 18 s (300 k-points, light settings) on 4 vCPUs (AMD EPYC), summing to 70 s.", "r²SCAN relaxation (8 atoms, 363 k-points, 6 steps): 19 s on 4 vCPUs (AMD EPYC).", "r²SCAN single point with band energies (8 atoms, 363 k-points, bands at 144 k-points): 18 s on 4 vCPUs (AMD EPYC).", "r²SCAN single point with density of states (8 atoms, 192 k-points, 1,536-point k-mesh for the density of states): 17 s on 4 vCPUs (AMD EPYC).", "r²SCAN+SOC single point with density of states (8 atoms, 192 k-points, 1,536-point k-mesh for the density of states): 15 s on 16 vCPUs (AMD EPYC).", "Together these used 13 vCPU-minutes."]}}